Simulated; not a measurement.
{"formula": "Cs2RbCo2F7", "space_group": "Imm2", "property": "band gap", "method": {"name": "HSE06, without phonons or spin–orbit coupling", "program": "dft", "known_error": "In our tests on 44 magnetic insulators of 3d metals, HSE06 missed the measured gap, mostly an edge of absorption, by 0.7 eV on average, and was usually too wide."}, "notes": ["Whether the gap is direct is judged in the zone of the magnetic cell, which is twice as large as the crystal's primitive cell and folds its bands.", "Excitations within a partly filled d shell can absorb light far below this gap.", "The remaining notes are on the crystal's structure and ground state.", "r²SCAN+U can choose the wrong magnetic order, or give one to a crystal that really has none.", "With a U, an order of the d orbitals can distort a crystal far more than it really does."], "structure": {"cell": {"a": 4.195, "b": 22.889, "c": 4.195}, "sites": [["Cs", "4d", 0, 0.1844, 0], ["Rb", "2a", 0, 0, 0.0033], ["Co", "4d", 0, 0.4109, 0.0009], ["F", "2b", 0, 0.5, 0.9983], ["F", "4d", 0, 0.0887, 0.5014], ["F", "4d", 0, 0.3227, 0.0025], ["F", "4d", 0, 0.4113, 0.5011]], "relaxed_in": "r²SCAN+U (U = 2.3 eV on Co)", "starting_structure": "a calculated one from the Alexandria database"}, "values": {"band_gap_eV": 5.13, "gap_type": "direct", "least_direct_gap_eV": 5.13, "sizes_of_the_largest_moments_within_atomic_spheres_μB": {"Co": 2.64}}, "ground_state": {"method": "r²SCAN+U", "program": "dft", "energy_above_hull_meV_per_atom": 3, "band_gap_eV": 3.93, "magnetic_order": "antiferromagnetic"}, "notes_on_the_results": {"notes": ["The remaining notes are on the crystal's structure and ground state.", "The crystal's structure is within 0.1 Å of space group I4/mmm.", "The crystal's relaxation began in space group I4/mmm with 12 atoms in the primitive cell, and didn't keep that symmetry."]}, "run_times": {"this_property": ["HSE06 single point with band energies (24 atoms, 16 k-points, bands at 4 k-points, spin-polarised): 90 s on 16 vCPUs (Intel Xeon)."]}}